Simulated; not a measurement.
{"formula": "CaHfRh", "space_group": "P4/nmm", "property": "electric field gradients and quadrupole couplings", "method": {"name": "r²SCAN", "program": "dft", "known_error": "In our tests on 74 crystals, 83 quadrupole couplings of various elements lay typically 10% from the measured ones, and within 25% four times in five, though small ones can be far off."}, "notes": ["The gradients are for atoms at rest. Vzz is the tensor's principal value of largest size. A coupling is the size of eQVzz/h, for the isotope's tabulated quadrupole moment Q (Stone, IAEA, INDC(NDS)-0833, 2021).", "Spin–orbit coupling is left out, which can move the gradients at and beside Hf. In our tests it moved some heavy elements' by next to nothing, and Bi's in Bi₂Se₃ by over half."], "caution": "Some of these results are doubtful; see the notes after them.", "structure": {"origin_choice": 2, "cell": {"a": 4.499, "c": 7.261}, "sites": [["Ca", "2c", 0.25, 0.25, 0.3655], ["Hf", "2a", 0.75, 0.25, 0], ["Rh", "2c", 0.25, 0.25, 0.8097]], "relaxed_in": "r²SCAN", "starting_structure": "a calculated one from the Alexandria database"}, "values": {"sites": {"Ca": {"Vzz_1e21_V_per_m2": -1.27, "asymmetry": 0.0, "Vzz_axis": "along c (towards a neighbouring Rh)", "isotope": "43Ca", "quadrupole_coupling_size_MHz": 1.26, "highest_NQR_line_MHz": 0.269}, "Hf": {"Vzz_1e21_V_per_m2": 14.9, "asymmetry": 0.0, "isotope": "177Hf", "quadrupole_coupling_size_MHz": 1215, "highest_NQR_line_MHz": 260}, "Rh": {"Vzz_1e21_V_per_m2": -5.45, "asymmetry": 0.0}}}, "ground_state": {"method": "r²SCAN", "program": "dft", "energy_above_hull_meV_per_atom": 87, "magnetic_order": "none"}, "notes_on_the_results": {"notes": ["At Hf and Rh, a coarser mesh of k-points may change the gradient by up to a quarter, or by 0.04 × 10²¹ V/m² where it is small."]}, "run_times": {"this_property": ["r²SCAN single point with electric field gradients (6 atoms, 2,592 k-points): 11 s on 16 vCPUs (AMD EPYC).", "r²SCAN single point with electric field gradients (6 atoms, 1,176 k-points): 32 s on 4 vCPUs (AMD EPYC).", "Together these used 5.1 vCPU-minutes."]}}